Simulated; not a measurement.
{"material": "Pnma YScO₃(100) on Pnma GeSe(001)", "family": "junctions of semiconductors and insulators", "design": {"substrate": "GeSe", "film": "YScO3", "fit": 1}, "method": "One abrupt interface between two stoichiometric slabs in vacuum, at 0 K, with the film strained to the substrate. Indices are on the axes of each space group's standard setting. Each crystal was relaxed beforehand in r²SCAN+rVV10 in VASP. The learned potential PET-MAD ranked its faces and endings, and with D3 chose the arrangement, and but for magnetic metals and some other magnets set the film's thinning and inner displacements and each slab's far face, which DFT holds as they are. r²SCAN+rVV10 in our DFT code (PAW, 480 eV, dipole correction) relaxed up to 6 Å on each side of the interface, and the same atoms of each slab alone, for up to three pairs of endings. The values are those of the pair with the highest work of separation less the cost of its two cuts, which is the potential's less what the bare slabs gain in DFT. Band edges are those of the unstrained bulk crystals in HSE06, plus any spin–orbit shift from r²SCAN in VASP, lined up by the atoms' potentials in each slab's middle, and followed to the interface along any field there.", "check_against_measurements": {"summary": "The valence offsets were compared with published measurements on 103 pairs, whatever face was measured, and the conduction offsets on 40, many of them derived from measured gaps. They were 0.91 and 0.93 eV off (root mean square). Half of the valence offsets were within 0.38 eV, but 19 missed by over 1 eV, and the worst by 3.9 eV. Sorted afterwards, those with a face that is said to be made neutral by a partly filled plane, or with a warning of a field, did no better than predicting no change, and those with a gap of over 6 eV were about 1.2 eV off. The work and the dipole are unchecked. About a fifth of the library was added after this comparison: most of its magnets, ordered alloys and semimetals, every crystal of over 24 atoms, and those with Pr, Nd or a noble gas.", "properties": {"valence offset": {"bar": "missed, with a mean error in a change of 0.92 eV, against a bar of 0.35 and 1.76 for predicting no change", "least_change_taken_as_resolved": "0.95 eV"}, "conduction offset": {"bar": "missed, with a mean error in a change of 0.70 eV, against a bar of 0.35 and 1.42 for predicting no change", "least_change_taken_as_resolved": "0.95 eV"}}}, "warnings": ["Nothing tests how far the two crystals would react in time, or whether this interface could be grown. Other faces, endings or oxygen contents can give very different values."], "caution": "Some of these results are doubtful; see the notes after them.", "substrate": {"formula": "GeSe", "space_group": "Pnma", "lattice_lengths_A": [10.904, 3.785, 4.571], "face": "(001)", "cells_in_the_ending": 1, "outer_planes_before_relaxing": "Ge, Se₂ at 1.8 Å, Ge at 2.3 Å", "on_the_relaxed_bare_face": "each element's outermost atom lies at a depth of 0.0 Å for Ge and 1.3 Å for Se", "hse06_gap_eV": 1.33, "r2scan_rvv10_gap_without_spin_orbit_coupling_eV": 1.04, "spin_orbit_coupling_included": true, "bare_ionisation_energy_eV": 4.86, "bare_electron_affinity_eV": 3.53}, "film": {"formula": "YScO3", "space_group": "Pnma", "lattice_lengths_A": [5.715, 7.888, 5.417], "face": "(100)", "cells_in_the_ending": 1, "outer_planes_before_relaxing": "O₂, YO at 0.8 Å, Sc₂ at 1.1 Å, YO at 1.4 Å", "on_the_relaxed_bare_face": "each element's outermost atom lies at a depth of 0.0 Å for O, 0.6 Å for Y and 0.9 Å for Sc", "note": "The lattice lengths are the unstrained crystal's, and the bare levels the strained film's.", "hse06_gap_eV": 6.3, "r2scan_rvv10_gap_without_spin_orbit_coupling_eV": 5.03, "spin_orbit_coupling_included": true, "bare_ionisation_energy_eV": 7.2, "bare_electron_affinity_eV": 0.9}, "fit": "2 cells of YScO₃(100) on 2 of GeSe(001), with [010] along [010], in 82.6 Å² and 220 atoms; the film is strained by +0.7% and −4.0% in the plane and +1.4% along its normal", "values": {"valence_offset_eV": -2.56, "conduction_offset_eV": 2.41, "work_of_separation_J_per_m2": 0.85, "shortest_distance_across_A": 1.88, "interface_dipole_eV": -0.22, "alignment": "straddling (type I), with the lower conduction edge in GeSe and the higher valence edge in GeSe"}, "standard_errors": {}, "definitions": {"valence_offset_eV": "The film's valence edge less the substrate's.", "conduction_offset_eV": "The film's conduction edge less the substrate's.", "work_of_separation_J_per_m2": "The energy to part the interface into two relaxed slabs, with the film still strained.", "shortest_distance_across_A": "The shortest distance between an atom of the substrate and one of the film.", "interface_dipole_eV": "How far joining raises the film's levels against the substrate's, from where a common vacuum level puts them."}, "search": ["the learned potential PET-MAD, with D3's dispersion, relaxed 32 placings, and has a work of separation of 0.94 J/m² for this one", "GeSe ends, before relaxing and in one cell of its face, in Ge, Se₂ at 1.8 Å, Ge at 2.3 Å", "YScO₃ ends, before relaxing and in one cell of its face, in O₂, YO at 0.8 Å, Sc₂ at 1.1 Å, YO at 1.4 Å"], "other_endings": [], "bonding": "shortest distance across 1.88 Å (O–Ge, the film's atom first); contacts within 1.17 times their covalent radii and 0.7 Å of both atoms' shortest: O–Ge 2.4 per nm² at 1.88 Å, Y–Se 3.6 per nm² at 2.84–3.31 Å, Sc–Se 4.8 per nm² at 2.90–3.34 Å", "structure": {"cell_A": [[7.571, 0.0, 0.0], [0.0, 10.904, 0.0], [0.0, 0.0, 57.6]], "symbols": "Ge Se Se Ge Ge Se Se Ge Ge Se Se Ge Ge Se Se Ge Ge Se Se Ge Ge Se Se Ge Ge Se Se Ge Ge Se Se Ge Ge Se Se Ge Ge Se Se Ge Ge Se Se Ge Ge Se Se Ge Ge Se Se Ge Ge Se Se Ge Ge Se Se Ge Ge Se Se Ge Ge Se Se Ge Ge Se Se Ge Ge Se Se Ge Ge Se Se Ge O O Y O Sc Sc O Y O O O O Y O Sc Sc O Y O O O O Y O Sc Sc O Y O O O O Y O Sc Sc O Y O O O O Y O Sc Sc O Y O O O O Y O Sc Sc O Y O O O O Y O Sc Sc O Y O O O O Y O Sc Sc O Y O O O O Y O Sc Sc O Y O O O O Y O Sc Sc O Y O O O O Y O Sc Sc O Y O O O O Y O Sc Sc O Y O O O O Y O Sc Sc O Y O O O O Y O Sc Sc O Y O O", "substrate_atoms": 80, "positions_from_the_learned_potential_A": [[2.84, 0.51, 7.23], [0.95, 1.53, 8.59], [2.84, 9.2, 8.51], [0.94, 4.1, 9.05], [0.94, 9.58, 10.19], [2.84, 3.81, 10.72], [0.95, 7.09, 10.8], [2.84, 1.29, 11.37], [2.84, 6.82, 12.5], [0.95, 1.61, 13.06], [2.84, 9.29, 13.16], [0.95, 4.11, 13.64], [0.95, 9.56, 14.86], [2.84, 3.84, 15.34], [0.95, 7.06, 15.45], [2.84, 1.34, 15.93], [2.84, 6.8, 17.15], [0.95, 1.61, 17.63], [2.84, 9.29, 17.73], [0.95, 4.11, 18.21], [0.95, 9.56, 19.43], [2.84, 3.84, 19.91], [0.95, 7.06, 20.02], [2.84, 1.34, 20.5], [2.84, 6.8, 21.72], [0.95, 1.61, 22.2], [2.84, 9.29, 22.3], [0.95, 4.11, 22.78], [0.95, 9.56, 24.01], [2.84, 3.84, 24.49], [0.95, 7.08, 24.57], [2.9, 1.35, 24.93], [2.8, 6.84, 26.34], [0.95, 1.42, 26.57], [2.86, 9.32, 26.83], [0.94, 3.35, 28.28], [0.95, 10.17, 28.22], [2.64, 2.05, 29.57], [0.94, 7.41, 29.87], [2.85, 5.55, 29.42], [6.62, 0.51, 7.23], [4.73, 1.53, 8.59], [6.62, 9.2, 8.51], [4.73, 4.1, 9.05], [4.73, 9.58, 10.19], [6.62, 3.81, 10.72], [4.73, 7.09, 10.8], [6.62, 1.29, 11.37], [6.63, 6.82, 12.5], [4.73, 1.61, 13.06], [6.62, 9.29, 13.16], [4.73, 4.11, 13.64], [4.73, 9.56, 14.86], [6.62, 3.84, 15.34], [4.73, 7.06, 15.45], [6.62, 1.34, 15.93], [6.62, 6.8, 17.15], [4.73, 1.61, 17.63], [6.62, 9.29, 17.73], [4.73, 4.11, 18.21], [4.73, 9.56, 19.43], [6.62, 3.84, 19.91], [4.73, 7.06, 20.02], [6.62, 1.34, 20.5], [6.62, 6.8, 21.72], [4.73, 1.61, 22.2], [6.62, 9.29, 22.3], [4.73, 4.11, 22.78], [4.73, 9.56, 24.01], [6.62, 3.84, 24.49], [4.73, 7.06, 24.7], [6.56, 1.35, 24.93], [6.66, 6.83, 26.34], [4.73, 1.51, 26.71], [6.61, 9.32, 26.83], [4.73, 3.16, 28.62], [4.73, 9.72, 28.56], [6.81, 2.04, 29.57], [4.74, 7.16, 29.02], [6.62, 5.54, 29.42], [2.69, 1.17, 50.37], [6.77, 1.17, 50.37], [4.73, 0.51, 49.71], [0.95, 9.22, 50.01], [6.75, 8.42, 49.49], [2.71, 8.42, 49.49], [4.73, 2.64, 49.34], [0.95, 0.33, 49.31], [3.32, 10.2, 48.4], [6.14, 10.2, 48.4], [2.37, 2.13, 47.72], [7.09, 2.13, 47.72], [4.73, 8.72, 47.07], [0.94, 10.58, 47.04], [6.64, 0.39, 46.67], [2.82, 0.39, 46.67], [4.73, 1.12, 46.4], [0.95, 3.06, 46.26], [3.33, 9.62, 45.54], [6.14, 9.62, 45.54], [2.35, 1.44, 44.87], [7.1, 1.43, 44.87], [4.74, 0.35, 44.16], [0.95, 9.31, 44.12], [6.62, 8.6, 43.78], [2.84, 8.6, 43.78], [4.73, 2.43, 43.43], [0.94, 0.5, 43.39], [3.33, 10.31, 42.68], [6.15, 10.31, 42.68], [2.37, 2.13, 41.98], [7.12, 2.13, 41.98], [4.72, 8.67, 41.26], [0.94, 10.61, 41.22], [6.63, 0.42, 40.88], [2.84, 0.42, 40.88], [4.73, 1.13, 40.54], [0.95, 3.07, 40.5], [3.31, 9.61, 39.79], [6.14, 9.61, 39.78], [2.35, 1.44, 39.08], [7.1, 1.43, 39.08], [4.74, 0.35, 38.37], [0.95, 9.31, 38.33], [6.62, 8.6, 37.98], [2.84, 8.6, 37.98], [4.73, 2.43, 37.64], [0.94, 0.5, 37.6], [3.33, 10.31, 36.88], [6.15, 10.31, 36.89], [2.38, 2.15, 36.17], [7.09, 2.15, 36.18], [4.73, 8.69, 35.49], [0.95, 10.66, 35.43], [6.62, 0.44, 35.07], [2.85, 0.44, 35.07], [4.73, 1.15, 34.72], [0.95, 3.01, 34.66], [3.3, 9.6, 34.06], [6.17, 9.6, 34.06], [2.34, 1.51, 33.29], [7.13, 1.51, 33.29], [4.73, 0.38, 32.48], [0.95, 9.26, 32.62], [6.57, 8.71, 32.24], [2.89, 8.71, 32.24], [4.73, 2.47, 31.91], [0.95, 0.36, 31.81], [3.05, 10.44, 31.35], [6.41, 10.44, 31.35], [2.69, 6.62, 50.37], [6.77, 6.62, 50.37], [4.73, 5.96, 49.71], [0.95, 3.77, 50.01], [6.75, 2.97, 49.49], [2.71, 2.97, 49.49], [4.73, 8.09, 49.34], [0.95, 5.78, 49.31], [3.32, 4.75, 48.4], [6.14, 4.75, 48.4], [2.37, 7.58, 47.72], [7.09, 7.58, 47.72], [4.73, 3.27, 47.07], [0.94, 5.12, 47.04], [6.64, 5.84, 46.67], [2.82, 5.84, 46.67], [4.73, 6.57, 46.4], [0.95, 8.51, 46.26], [3.33, 4.17, 45.54], [6.14, 4.17, 45.54], [2.35, 6.89, 44.87], [7.1, 6.89, 44.87], [4.74, 5.8, 44.16], [0.95, 3.86, 44.12], [6.62, 3.15, 43.78], [2.84, 3.15, 43.78], [4.73, 7.88, 43.43], [0.94, 5.95, 43.39], [3.33, 4.86, 42.68], [6.15, 4.85, 42.68], [2.37, 7.58, 41.98], [7.12, 7.58, 41.98], [4.72, 3.22, 41.26], [0.94, 5.16, 41.22], [6.63, 5.87, 40.88], [2.84, 5.87, 40.88], [4.73, 6.58, 40.54], [0.95, 8.52, 40.5], [3.31, 4.16, 39.79], [6.14, 4.16, 39.78], [2.35, 6.89, 39.08], [7.1, 6.89, 39.08], [4.74, 5.8, 38.37], [0.95, 3.86, 38.33], [6.62, 3.15, 37.98], [2.84, 3.15, 37.98], [4.73, 7.88, 37.64], [0.94, 5.95, 37.6], [3.33, 4.86, 36.88], [6.15, 4.85, 36.89], [2.34, 7.56, 36.24], [7.12, 7.56, 36.24], [4.73, 3.21, 35.46], [0.95, 5.14, 35.35], [6.62, 5.88, 35.14], [2.85, 5.89, 35.15], [4.73, 6.58, 34.81], [0.95, 8.54, 34.75], [3.32, 4.21, 33.95], [6.15, 4.21, 33.95], [2.38, 6.96, 33.39], [7.08, 6.95, 33.39], [4.74, 5.92, 32.65], [0.95, 3.7, 32.44], [6.54, 3.18, 32.2], [2.92, 3.18, 32.2], [4.73, 7.94, 32.01], [0.95, 5.83, 32.22], [3.09, 5.14, 31.24], [6.38, 5.14, 31.24]], "relaxed_positions_A": [[2.84, 0.51, 7.23], [0.95, 1.53, 8.59], [2.84, 9.2, 8.51], [0.94, 4.1, 9.05], [0.94, 9.58, 10.19], [2.84, 3.81, 10.72], [0.95, 7.09, 10.8], [2.84, 1.29, 11.37], [2.84, 6.82, 12.5], [0.95, 1.61, 13.06], [2.84, 9.29, 13.16], [0.95, 4.11, 13.64], [0.95, 9.56, 14.86], [2.84, 3.84, 15.34], [0.95, 7.06, 15.45], [2.84, 1.34, 15.93], [2.84, 6.8, 17.15], [0.95, 1.61, 17.63], [2.84, 9.29, 17.73], [0.95, 4.11, 18.21], [0.95, 9.56, 19.43], [2.84, 3.84, 19.91], [0.95, 7.06, 20.02], [2.84, 1.34, 20.5], [2.84, 6.8, 21.72], [0.95, 1.61, 22.2], [2.84, 9.29, 22.3], [0.95, 4.11, 22.78], [0.95, 9.56, 24.01], [2.84, 3.84, 24.49], [0.95, 7.09, 24.57], [2.91, 1.34, 24.92], [2.79, 6.82, 26.36], [0.95, 1.4, 26.55], [2.86, 9.33, 26.81], [0.94, 3.37, 28.21], [0.95, 10.17, 28.23], [2.66, 2.07, 29.54], [0.95, 7.41, 29.84], [2.85, 5.54, 29.42], [6.62, 0.51, 7.23], [4.73, 1.53, 8.59], [6.62, 9.2, 8.51], [4.73, 4.1, 9.05], [4.73, 9.58, 10.19], [6.62, 3.81, 10.72], [4.73, 7.09, 10.8], [6.62, 1.29, 11.37], [6.63, 6.82, 12.5], [4.73, 1.61, 13.06], [6.62, 9.29, 13.16], [4.73, 4.11, 13.64], [4.73, 9.56, 14.86], [6.62, 3.84, 15.34], [4.73, 7.06, 15.45], [6.62, 1.34, 15.93], [6.62, 6.8, 17.15], [4.73, 1.61, 17.63], [6.62, 9.29, 17.73], [4.73, 4.11, 18.21], [4.73, 9.56, 19.43], [6.62, 3.84, 19.91], [4.73, 7.06, 20.02], [6.62, 1.34, 20.5], [6.62, 6.8, 21.72], [4.73, 1.61, 22.2], [6.62, 9.29, 22.3], [4.73, 4.11, 22.78], [4.73, 9.56, 24.01], [6.62, 3.84, 24.49], [4.73, 7.04, 24.7], [6.55, 1.34, 24.92], [6.67, 6.82, 26.36], [4.73, 1.5, 26.7], [6.61, 9.33, 26.81], [4.73, 3.22, 28.57], [4.73, 9.75, 28.56], [6.8, 2.07, 29.54], [4.73, 7.16, 28.99], [6.61, 5.54, 29.42], [2.69, 1.18, 50.37], [6.77, 1.18, 50.37], [4.73, 0.51, 49.71], [0.95, 9.23, 50.01], [6.75, 8.43, 49.49], [2.71, 8.43, 49.5], [4.73, 2.64, 49.34], [0.95, 0.33, 49.31], [3.32, 10.21, 48.4], [6.14, 10.21, 48.4], [2.37, 2.14, 47.72], [7.09, 2.14, 47.72], [4.73, 8.73, 47.07], [0.94, 10.58, 47.04], [6.64, 0.39, 46.67], [2.82, 0.39, 46.67], [4.73, 1.12, 46.4], [0.95, 3.07, 46.26], [3.33, 9.63, 45.54], [6.14, 9.63, 45.54], [2.35, 1.44, 44.88], [7.1, 1.44, 44.87], [4.74, 0.35, 44.16], [0.95, 9.32, 44.12], [6.62, 8.6, 43.78], [2.84, 8.61, 43.78], [4.73, 2.44, 43.44], [0.94, 0.5, 43.39], [3.33, 10.31, 42.68], [6.15, 10.31, 42.68], [2.37, 2.14, 41.98], [7.12, 2.13, 41.98], [4.72, 8.68, 41.27], [0.94, 10.61, 41.22], [6.63, 0.42, 40.88], [2.84, 0.43, 40.88], [4.73, 1.14, 40.54], [0.95, 3.08, 40.5], [3.31, 9.62, 39.79], [6.14, 9.62, 39.78], [2.35, 1.44, 39.08], [7.1, 1.44, 39.08], [4.74, 0.35, 38.37], [0.95, 9.32, 38.33], [6.62, 8.6, 37.98], [2.84, 8.61, 37.98], [4.73, 2.44, 37.64], [0.94, 0.5, 37.6], [3.33, 10.31, 36.88], [6.15, 10.31, 36.89], [2.38, 2.16, 36.17], [7.09, 2.15, 36.17], [4.73, 8.7, 35.49], [0.95, 10.66, 35.43], [6.62, 0.44, 35.06], [2.85, 0.44, 35.07], [4.73, 1.16, 34.72], [0.95, 3.01, 34.66], [3.3, 9.61, 34.05], [6.17, 9.61, 34.05], [2.34, 1.51, 33.29], [7.13, 1.51, 33.29], [4.73, 0.37, 32.49], [0.95, 9.27, 32.62], [6.57, 8.72, 32.22], [2.89, 8.72, 32.23], [4.73, 2.46, 31.91], [0.95, 0.36, 31.8], [3.04, 10.46, 31.34], [6.42, 10.46, 31.35], [2.69, 6.63, 50.37], [6.77, 6.63, 50.37], [4.73, 5.97, 49.71], [0.95, 3.77, 50.01], [6.75, 2.98, 49.49], [2.71, 2.98, 49.5], [4.73, 8.1, 49.34], [0.95, 5.79, 49.31], [3.32, 4.76, 48.4], [6.14, 4.75, 48.4], [2.37, 7.59, 47.72], [7.09, 7.59, 47.72], [4.73, 3.28, 47.07], [0.94, 5.13, 47.04], [6.64, 5.84, 46.67], [2.82, 5.84, 46.67], [4.73, 6.57, 46.4], [0.95, 8.52, 46.26], [3.33, 4.18, 45.54], [6.14, 4.18, 45.54], [2.35, 6.9, 44.88], [7.1, 6.89, 44.87], [4.74, 5.8, 44.16], [0.95, 3.87, 44.12], [6.62, 3.15, 43.78], [2.84, 3.15, 43.78], [4.73, 7.89, 43.44], [0.94, 5.95, 43.39], [3.33, 4.86, 42.68], [6.15, 4.86, 42.68], [2.37, 7.59, 41.98], [7.12, 7.58, 41.98], [4.72, 3.23, 41.27], [0.94, 5.16, 41.22], [6.63, 5.88, 40.88], [2.84, 5.88, 40.88], [4.73, 6.59, 40.54], [0.95, 8.53, 40.5], [3.31, 4.17, 39.79], [6.14, 4.17, 39.78], [2.35, 6.9, 39.08], [7.1, 6.89, 39.08], [4.74, 5.8, 38.37], [0.95, 3.87, 38.33], [6.62, 3.15, 37.98], [2.84, 3.15, 37.98], [4.73, 7.89, 37.64], [0.94, 5.95, 37.6], [3.33, 4.86, 36.88], [6.15, 4.86, 36.89], [2.34, 7.56, 36.24], [7.12, 7.56, 36.24], [4.73, 3.22, 35.46], [0.95, 5.15, 35.35], [6.62, 5.89, 35.14], [2.85, 5.89, 35.14], [4.73, 6.59, 34.82], [0.95, 8.54, 34.74], [3.31, 4.22, 33.95], [6.15, 4.21, 33.95], [2.38, 6.97, 33.39], [7.08, 6.96, 33.39], [4.73, 5.93, 32.65], [0.95, 3.7, 32.43], [6.54, 3.19, 32.2], [2.93, 3.19, 32.2], [4.73, 7.95, 32.02], [0.95, 5.83, 32.21], [3.08, 5.15, 31.24], [6.38, 5.15, 31.24]], "largest_force_eV_per_A": 0.038}, "notes_on_the_results": {"warnings": ["The joined cell has rearranged, moving an atom of Ge in GeSe by 1.9 Å, and another search could end elsewhere.", "The calculated cell of GeSe differs in shape from its measured one by over 5%, so the fit and the strains may not be the real crystal's."]}, "run_times": ["structure search with the learned potential PET-MAD and D3 (220 atoms): 476 s on 16 vCPUs (AMD EPYC).", "r²SCAN+rVV10 potentials and edges of a bulk crystal in our DFT code, 2 runs (8 to 20 atoms): 7 to 13 s each on 16 vCPUs (AMD EPYC).", "HSE06 band edges of a bulk crystal in our DFT code (8 atoms): 10 s on 16 vCPUs (AMD EPYC).", "HSE06 band edges of a bulk crystal in our DFT code (20 atoms): 14 s on 60 vCPUs (AMD EPYC).", "r²SCAN+rVV10 relaxation of a slab in our DFT code, 3 runs (80 to 220 atoms): 53 to 598 s each on 16 vCPUs (AMD EPYC, Intel Xeon).", "r²SCAN+rVV10 single point of a slab in our DFT code, 3 runs (80 to 220 atoms): 43 to 611 s each on 16 vCPUs (AMD EPYC)."]}